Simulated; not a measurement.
{"formula": "CrFe2Rh", "space_group": "I-4m2", "property": "magnetic ground state among collinear orders", "method": {"name": "r²SCAN", "program": "dft", "known_error": "On metals of V to Ni other than oxides and halides in our tests, it told rightly whether a magnet has a net moment or is an antiferromagnet in 82 of 96, made strong magnets' net moments 14% too large on average, and gave moments to 13 of 22 that have no magnetic order. Its competing phases and elements may have used any of our builds. Put on one zero, their energies agreed within 0.13 meV per atom in nine of ten, but about one magnetic run in fifty ended in another state."}, "notes": ["The moments are spins alone, and a site's is that within a sphere whose radius is about 0.4 of its atom's shortest bond.", "A label such as Fe1 counts that element's sites, in the structure's order.", "Moments that are too large can reverse the polarisation's sign, as they do in iron.", "r²SCAN puts the magnetic metals Cr, Fe and Co too low in energy beside many of their compounds, so one that has been made can seem unstable, most of all where that element is among its competing phases.", "In our tests r²SCAN made most magnetic metals' net moments too large, a few by over half. A weak moment can be several times too large, and even a large one may not be real."], "caution": "Some of these results are doubtful; see the notes after them.", "structure": {"cell": {"a": 3.702, "c": 7.578}, "sites": [["Cr", "2a", 0, 0, 0], ["Fe", "2b", 0, 0, 0.5], ["Fe", "2c", 0, 0.5, 0.25], ["Rh", "2d", 0, 0.5, 0.75]], "relaxed_in": "r²SCAN", "starting_structure": "a calculated one from the Alexandria database"}, "values": {"magnetic_order": "ferrimagnetic", "kind_of_order_is_decided_in_this_method": true, "net_moment_μB_per_formula_unit": 3.14, "magnetisation_T": 0.7, "site_moments_μB": {"Cr": -2.95, "Fe1": 3.01, "Fe2": 3.04, "Rh": 0.49}, "spin_polarisation_at_fermi_level_percent": -39, "list_of_orders": [{"order": "the ground state's order (spins opposed in all of the Cr–Fe1 pairs at 2.62 Å, all of the Cr–Fe2 pairs at 2.65 Å and none of the Fe1–Fe2 pairs at 2.65 Å)", "energy_meV_per_magnetic_atom": 0}, {"order": "spins opposed in all of the Cr–Fe1 pairs at 2.62 Å, half of the Cr–Fe2 pairs at 2.65 Å and half of the Fe1–Fe2 pairs at 2.65 Å", "energy_meV_per_magnetic_atom": 120}, {"order": "spins opposed in half of the Cr–Fe1 pairs at 2.62 Å, 3/4 of the Cr–Fe2 pairs at 2.65 Å and 1/4 of the Fe1–Fe2 pairs at 2.65 Å", "energy_meV_per_magnetic_atom": 201}]}, "ground_state": {"method": "r²SCAN", "program": "dft", "energy_above_hull_meV_per_atom": 110}, "notes_on_the_results": {"notes": ["By their coarse meshes of k-points, the list's energies can be several meV off.", "The polarisation is averaged over about 0.1 eV, and is negative since it favours the minority spin.", "Spins are opposed in all of the Cr–Fe1 pairs at 2.62 Å and in all of the Cr–Fe2 pairs at 2.65 Å.", "This is the lowest state found from 14 collinear starts. The list's distances and energies, per Cr or Fe atom, are from rougher runs with fewer k-points, on the structure relaxed from parallel spins. Some spins of a parallel start turned over by themselves, so there is no relaxed parallel state to compare with. The list leaves out further states, from +215 up."]}}